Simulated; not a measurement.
{"material": "Li7Pb2", "space_group": "P-3m1 (164)", "method": "Plane-wave PAW DFT in our DFT code, on a perfect, fully ordered crystal, which may really be disordered, or stable only at another pressure or temperature. The main method, r²SCAN, relaxed it at 0 K within its space group, and searched its primitive cell for a lower electronic or magnetic state. Its Fermi surface is in r²SCAN, PBEsol, LAK (the meta-GGA of Lebeda, Aschebrock and Kümmel), HSE06 and r²SCAN with spin–orbit coupling, all from that structure and any moments, with no further search. Spin–orbit coupling is left out unless it's named. The interpolated bands were cut into sheets at a row of energies, for a thermal mean at 295 K, and Chambers's formula was summed over the electrons' semiclassical orbits on them, without magnetic breakdown. Except in any section on phonons, the scattering isn't calculated. Every state is assumed to have either the same mean free path λ or the same relaxation time, whose size then cancels from the weak-field Hall coefficient.", "definitions": "The Hall tensor R is that of E = (R B) × J, and is negative for electrons. Its mean is a third of its trace. The Hall density is 1/|eR|, from that mean, and counts the carriers only for a single round pocket. ρλ is the resistivity times an equal path, and its mean is that of the mean conductivity. The Hall mobility is the size of the mean R over the mean resistivity, so in an anisotropic metal it mixes directions. It's left out where the anisotropy is extreme, or puts it above the mobility for every choice of axes. The ballistic conductance is per area of the named plane. x lies along a, y in the plane of a and b, and z at right angles to both.", "tests": "Our tests, as shares of a Hall tensor's largest component (or of 0.5e-10 m³/C, if that is more), for assumed scattering: in the main method, finer meshes and sheets moved about 4,000 metals' tensors at 0 K by a median 0.3%, about one in 100 by over 10%, and the worst by 56%. Our own sum over the triangles stands in for the orbits where the usual sheets failed, where ρλ differs over tenfold between directions, or where the tensors at 0 and 295 K lie very far apart. In PBEsol, VASP with BoltzTraP2 repeated 131 cells of up to 8 atoms within a median 2.5% for equal paths and 5% for equal times, though a tenth were over about 20% off, and the worst 73%. The finer settings moved the mean transverse magnetoresistance at 100 T nm by a median 0.3% of itself and up to 20%, where it's over 0.001%. HSE06's k-mesh is twice as coarse as the others', and neither it nor the phonons' meshes were tested.", "lab_check": "Our Hall coefficients missed their lab check, which was fixed beforehand for equal paths. In 15 nonmagnetic compounds at room temperature, two of them silicides and none an aluminide, the main method's differed from the measured ones by a median 59%, with one sign wrong, and 5 of 14 elements' signs were wrong too. For equal times the compounds' differed by 57%, with no sign wrong. With the phonons' own scattering they differed by 39%, with no sign wrong, in the 14 that gave a value. Most of the measurements are of films or were read off figures, and three doubtful ones were left out. Other studies of three of our worst misses, which we looked for only afterwards, differ from those used by up to tenfold and lie nearer to ours, so these figures may overstate our errors up to twofold.", "series": ["The Li–Pb system: Hall coefficients"], "doubts": ["Some of these results are doubtful; see the notes after them."], "with_the_phonons'_scattering": "Its phonons weren't calculated, so its stability is unchecked too.", "Hall_coefficient_at_295_K_for_assumed_scattering_1e-10_m3_C": {"r²SCAN": {"equal_mean_free_paths": {"field along a": 9.64, "field along c": 8.42, "mean": 9.23}, "equal_relaxation_times": {"field along a": 8.14, "field along c": 9.6, "mean": 8.63}}, "PBEsol": {"equal_mean_free_paths": {"field along a": 9.62, "field along c": 8.06, "mean": 9.1}, "equal_relaxation_times": {"field along a": 8.09, "field along c": 9.45, "mean": 8.54}}, "LAK": {"equal_mean_free_paths": {"field along a": 8.8, "field along c": 7.61, "mean": 8.4}, "equal_relaxation_times": {"field along a": 7.71, "field along c": 9.26, "mean": 8.22}}, "HSE06": {"equal_mean_free_paths": {"field along a": 9.81, "field along c": 8.45, "mean": 9.35}, "equal_relaxation_times": {"field along a": 8.27, "field along c": 9.59, "mean": 8.71}}, "r²SCAN with spin–orbit coupling": {"equal_mean_free_paths": {"field along a": 7.92, "field along c": 11.3, "mean": 9.05}, "equal_relaxation_times": {"field along a": 2.71, "field along c": 9.15, "mean": 4.86}}}, "its_mean_for_equal_paths": {"sign": "All 5 methods with a value have it positive, though they share that assumption.", "range_across_methods_1e-10_m3_C": 0.95, "as_percent_of_their_mean_size": 11.0}, "from_that_mean": {"r²SCAN": {"sign": "as of holes", "Hall_density_1e22_per_cm3": 0.676, "Hall_density_per_atom": 0.125, "Hall_mobility_for_each_nm_of_path_cm2_V_s": 3.79}, "PBEsol": {"sign": "as of holes", "Hall_density_1e22_per_cm3": 0.686, "Hall_density_per_atom": 0.127, "Hall_mobility_for_each_nm_of_path_cm2_V_s": 3.77}, "LAK": {"sign": "as of holes", "Hall_density_1e22_per_cm3": 0.743, "Hall_density_per_atom": 0.137, "Hall_mobility_for_each_nm_of_path_cm2_V_s": 3.53}, "HSE06": {"sign": "as of holes", "Hall_density_1e22_per_cm3": 0.667, "Hall_density_per_atom": 0.123, "Hall_mobility_for_each_nm_of_path_cm2_V_s": 3.83}, "r²SCAN with spin–orbit coupling": {"sign": "as of holes", "Hall_density_1e22_per_cm3": 0.689, "Hall_density_per_atom": 0.127, "Hall_mobility_for_each_nm_of_path_cm2_V_s": 3.12}}, "by_band_in_r²SCAN_for_equal_paths": {"about": "The bands near the Fermi level, upwards in energy, but for those with next to no part. Two that a screw axis sticks together on a face of the zone count as one.", "bands": [{"percent_of_the_conductivity": 2.7, "part_of_the_mean_Hall_coefficient_1e-10_m3_C": 1.13}, {"percent_of_the_conductivity": 11.5, "part_of_the_mean_Hall_coefficient_1e-10_m3_C": 1.35}, {"percent_of_the_conductivity": 16.5, "part_of_the_mean_Hall_coefficient_1e-10_m3_C": 1.65}, {"percent_of_the_conductivity": 25.1, "part_of_the_mean_Hall_coefficient_1e-10_m3_C": 1.58}, {"percent_of_the_conductivity": 44.1, "part_of_the_mean_Hall_coefficient_1e-10_m3_C": 3.52}]}, "magnetoresistance": {"about": "The rise of the resistivity in a field, in % and to no finer than 0.001, for equal paths. It depends only on the field times the path. A mean is over fields and currents along x, y and z. These values have no lab check.", "transverse_mean": {"r²SCAN": {"100 T nm": 1.7, "1000 T nm": 50.0}, "PBEsol": {"100 T nm": 1.7, "1000 T nm": 49.0}, "LAK": {"100 T nm": 1.6, "1000 T nm": 49.0}, "HSE06": {"100 T nm": 1.8, "1000 T nm": 51.0}, "r²SCAN with spin–orbit coupling": {"100 T nm": 0.7, "1000 T nm": 28.0}}, "longitudinal_mean": {"r²SCAN": {"100 T nm": 0.6, "1000 T nm": 11.0}, "PBEsol": {"100 T nm": 0.6, "1000 T nm": 11.0}, "LAK": {"100 T nm": 0.58, "1000 T nm": 11.0}, "HSE06": {"100 T nm": 0.62, "1000 T nm": 11.0}, "r²SCAN with spin–orbit coupling": {"100 T nm": 0.19, "1000 T nm": 4.6}}, "in_r²SCAN_at_100_T_nm": {"field along x": {"current along x": 0.49, "current along y": 0.83, "current along z": 3.2}, "field along y": {"current along x": 0.83, "current along y": 0.49, "current along z": 3.2}, "field along z": {"current along x": 1.1, "current along y": 1.1, "current along z": 0.83}}}, "Fermi_surface": {"r²SCAN": {"rho_lambda_1e-16_ohm_m2": {"along a": 20.2, "along c": 41.0, "mean": 24.3}, "mean_speed_1e5_m_s": 7.01, "ballistic_conductance_1e15_S_m2": {"(0001)": 0.221, "(10-10)": 0.346, "(11-20)": 0.342, "(10-11)": 0.328}}, "PBEsol": {"rho_lambda_1e-16_ohm_m2": {"along a": 20.2, "along c": 39.7, "mean": 24.1}, "mean_speed_1e5_m_s": 6.73, "ballistic_conductance_1e15_S_m2": {"(0001)": 0.226, "(10-10)": 0.348, "(11-20)": 0.343, "(10-11)": 0.329}}, "LAK": {"rho_lambda_1e-16_ohm_m2": {"along a": 20.1, "along c": 38.0, "mean": 23.8}, "mean_speed_1e5_m_s": 7.44, "ballistic_conductance_1e15_S_m2": {"(0001)": 0.234, "(10-10)": 0.351, "(11-20)": 0.346, "(10-11)": 0.332}}, "HSE06": {"rho_lambda_1e-16_ohm_m2": {"along a": 20.2, "along c": 42.3, "mean": 24.4}, "mean_speed_1e5_m_s": 7.61, "ballistic_conductance_1e15_S_m2": {"(0001)": 0.216, "(10-10)": 0.346, "(11-20)": 0.342, "(10-11)": 0.328}}, "r²SCAN with spin–orbit coupling": {"rho_lambda_1e-16_ohm_m2": {"along a": 23.5, "along c": 54.4, "mean": 29.0}, "mean_speed_1e5_m_s": 6.18, "ballistic_conductance_1e15_S_m2": {"(0001)": 0.186, "(10-10)": 0.296, "(11-20)": 0.297, "(10-11)": 0.273}}}, "at_0_K": {"Hall_coefficient_1e-10_m3_C": {"r²SCAN": {"equal_mean_free_paths": {"field along a": 10.4, "field along c": 8.34, "mean": 9.72}, "equal_relaxation_times": {"field along a": 8.14, "field along c": 9.63, "mean": 8.64}}}, "largest_change_of_a_component_with_finer_meshes_and_sheets_in_r²SCAN": {"equal_mean_free_paths": {"1e-10_m3_C": 0.028, "percent_of_the_largest_component": 0.3}, "equal_relaxation_times": {"1e-10_m3_C": 0.018, "percent_of_the_largest_component": 0.2}}}, "copper_calculated_likewise": {"Hall_coefficient_at_295_K_1e-10_m3_C": {"with_the_phonons'_scattering": {"r²SCAN": -0.399, "PBEsol": -0.389, "RPBE": -0.477}, "equal_mean_free_paths": {"r²SCAN": -0.357, "PBEsol": -0.358, "LAK": -0.35, "HSE06": -0.375}, "equal_relaxation_times": {"r²SCAN": -0.452, "PBEsol": -0.453, "LAK": -0.444, "HSE06": -0.472}}, "transverse_magnetoresistance_at_100_T_nm_percent": {"r²SCAN": 0.027, "PBEsol": 0.027, "LAK": 0.027, "HSE06": 0.028}}, "structure_in_r²SCAN": {"conventional_cell": {"lengths_A": [4.7299, 4.7299, 8.5873], "angles_deg": [90.0, 90.0, 120.0]}, "primitive_vectors_A": [[4.7299, 0.0, 0.0], [-2.3649, 4.0962, 0.0], [0.0, 0.0, 8.5873]], "fractional_sites": [["Li", 0.0, 0.0, 0.0], ["Li", 0.0, 0.0, 0.3205], ["Li", 0.0, 0.0, 0.6795], ["Li", 0.3333, 0.6667, 0.1027], ["Li", 0.6667, 0.3333, 0.8973], ["Li", 0.3333, 0.6667, 0.4238], ["Li", 0.6667, 0.3333, 0.5762], ["Pb", 0.3333, 0.6667, 0.7629], ["Pb", 0.6667, 0.3333, 0.2371]]}, "notes_on_the_results": {"doubts": ["In HSE06 the program warned of a possible lower state, with a gap or unpaired spins, though true metals can get that warning too. None was searched for.", "In r²SCAN its ρλ differs 2-fold between directions, so a polycrystal's Hall coefficient can lie far from this mean."]}, "run_times": ["r²SCAN relaxation of the crystal, with a search for lower electronic states, in our DFT code (9 atoms): 38 s on 32 vCPUs (AMD EPYC).", "r²SCAN Fermi sheets at 295 K, with their orbits in a magnetic field, in our DFT code (9 atoms): 156 s on 16 vCPUs (AMD EPYC).", "r²SCAN Fermi sheets at 0 K, with their orbits in a magnetic field, in our DFT code, 2 runs (9 atoms): 15 to 62 s each on 16 vCPUs (AMD EPYC, Intel Xeon).", "PBEsol Fermi sheets at 295 K, with their orbits in a magnetic field, in our DFT code (9 atoms): 49 s on 16 vCPUs (AMD EPYC).", "LAK Fermi sheets at 295 K, with their orbits in a magnetic field, in our DFT code (9 atoms): 188 s on 16 vCPUs (Intel Xeon).", "HSE06 Fermi sheets at 295 K, with their orbits in a magnetic field, in our DFT code (9 atoms): 94 s on 16 vCPUs (Intel Xeon).", "r²SCAN with spin–orbit coupling Fermi sheets at 295 K, with their orbits in a magnetic field, in our DFT code (9 atoms): 43 s on 16 vCPUs (AMD EPYC)."]}